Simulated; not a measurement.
{"formula": "PuO2(NO3)", "space_group": "Imm2", "property": "band gap", "method": {"name": "HSE06, without phonons or spin–orbit coupling", "program": "dft", "known_error": "We have no test on such magnets, and in our tests on four magnetic dioxides of actinides HSE06 missed the measured gap by 0.3 eV on average."}, "notes": ["Whether the gap is direct is judged in the zone of the magnetic cell, which is twice as large as the crystal's primitive cell and folds its bands.", "Spin–orbit coupling, which is left out, splits a partly filled f shell, and may change this gap markedly.", "The remaining notes are on the crystal's structure and ground state.", "A partly filled 5f shell has several states in r²SCAN, and a calculation can end in one that is up to 0.1 eV per atom above the lowest, with another gap and another ranking of the magnetic orders.", "r²SCAN puts the filled 5f levels of plutonium too high and the empty ones too low, so the real gap may be much wider than r²SCAN's, as it was by 1.5 to 2 eV in our tests of three dioxides.", "r²SCAN+rVV10 can choose the wrong magnetic order, or give one to a crystal that really has none."], "caution": "The crystal's structure or ground state is in some doubt; see the notes after the results.", "values": {"band_gap_eV": 3.39, "gap_type": "direct", "least_direct_gap_eV": 3.39, "band_gap_with_spin_orbit_eV": null}, "structure": {"cell": {"a": 4.985, "b": 8.842, "c": 4.453}, "sites": [["Pu", "2a", 0, 0, 0], ["N", "2b", 0, 0.5, 0.123], ["O", "2b", 0, 0.5, 0.4068], ["O", "4c", 0.279, 0, 0.4946], ["O", "4d", 0, 0.1988, 0.9979]], "relaxed_in": "r²SCAN+rVV10", "starting_structure": "a calculated one from the Alexandria database"}, "ground_state": {"method": "r²SCAN+rVV10", "program": "dft", "energy_above_hull_meV_per_atom": 0, "band_gap_eV": 1.43, "band_gap_with_spin_orbit_eV": 1.24, "magnetic_order": "antiferromagnetic"}, "notes_on_the_results": {"notes": ["HSE06 with spin–orbit coupling isn't set up here for magnets. The change that the coupling makes in r²SCAN+rVV10 would leave a gap of 3.20 eV, but what it does to this partly filled shell there needn't hold in HSE06.", "The remaining notes are on the crystal's structure and ground state.", "The ground state's moments on plutonium are the spins alone, without the orbital moments that spin–orbit coupling brings. The real moments on plutonium, and their order, may be quite different, or they may vanish."]}, "run_times": {"this_property": ["HSE06 single point with band energies, 2 runs (14 atoms, 50 k-points, bands at 4 k-points, spin-polarised): 3.7 to 6.7 min each on 16 vCPUs (Intel Xeon).", "PBEsol+U single point, 2 runs (14 atoms, 15 k-points, spin-polarised): 18 to 21 s each on 4 vCPUs (Intel Xeon).", "PBEsol+U search for the lowest filling of the orbitals (14 atoms, 15 k-points, spin-polarised, light settings): 46 s on 4 vCPUs (Intel Xeon).", "Together these used 2.9 vCPU-hours."]}}